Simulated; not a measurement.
{"formula": "CuMnOSe", "space_group": "P4/nmm", "property": "refractive index and optical absorption", "method": {"name": "r²SCAN by independent particles, moved to HSE06's gap, without excitons, local fields, phonons or spin–orbit coupling", "program": "dft", "known_error": "Our tests don't cover a spectrum that fails its checks."}, "notes": ["HSE06 can hold up moments and open a false gap in a compound that is really a metal, as many with one d electron or a mixed valence are.", "The remaining notes are on the crystal's structure and ground state.", "r²SCAN can choose the wrong magnetic order, or give one to a crystal that really has none."], "caution": "Some of these results are doubtful; see the notes after them.", "values": {"refractive_index_at_589_nm": null, "onset_of_direct_absorption_at_1_per_μm_eV": null}, "structure": {"origin_choice": 2, "cell": {"a": 3.805, "c": 9.525}, "sites": [["Cu", "2c", 0.25, 0.25, 0.0268], ["Mn", "2c", 0.25, 0.25, 0.6172], ["O", "2a", 0.75, 0.25, 0], ["Se", "2c", 0.25, 0.25, 0.3435]], "relaxed_in": "r²SCAN", "starting_structure": "a calculated one from the Open Quantum Materials Database"}, "ground_state": {"method": "r²SCAN", "program": "dft", "energy_above_hull_meV_per_atom": 424, "magnetic_order": "antiferromagnetic"}, "notes_on_the_results": {"notes": ["The unshifted direct gap is under 0.15 eV. The dipoles grow as one over that gap, and a shift doesn't shrink them, so the absorption near the edge can be far too high. So none of the figures in these notes is given as a value.", "Optical spectrum by independent particles, in the DFT code with r²SCAN, without excitons, local fields, phonons or spin–orbit coupling. Every transition is moved up by 1.91 eV, which makes the least direct gap 1.97 eV, as in HSE06. The band gap in HSE06 is 1.48 eV, and without phonons nothing is absorbed between the two.", "The transition across r²SCAN's least direct gap is forbidden or nearly so: its Kane energy 2|p|²/m is under 0.01 eV. The first one at that point whose mean Kane energy is 1 eV or more lies 2.12 eV higher.", "Averaged over polarisations, absorption reaches 1 per μm (10⁴ cm⁻¹) at 1.97 eV, which is 0.49 eV above the band gap of 1.48 eV, and 10 per μm at 3.19 eV. At 589 nm (2.10 eV) it is 4.0 per μm.", "Up to 9 eV, the mean ε₂, smoothed by 0.1 eV, has 5 peaks, of which the lowest in energy and the most prominent are 0.91 at 2.1 eV, 8.1 at 3.4 eV, 9.2 at 4.6 eV and 7.0 at 6.4 eV.", "With the ions held, the mean permittivity is 6.53 in the static limit, for a long-wave index of 2.56 and a birefringence of 0.528. At 589 nm the mean refractive index is 2.65 (2.83 across c and 2.24 along c), with a birefringence of 0.646. That photon's energy lies above the direct gap, so the index there is the real part of a complex one, and can change fast with the wavelength. The mean index rises by 0.0475 from 656 to 486 nm, for an Abbe number of 34.7, which doesn't count, since the crystal absorbs at or near those wavelengths.", "Sunlight (AM1.5G) offers 29.6 mA/cm² above the band gap of 1.48 eV, of which a film 500 nm thick on a mirror, with no reflection at its front, absorbs 10.1 by direct transitions. With only the radiative loss of a perfect absorber with that gap, the film's efficiency would be 10.8%.", "The shift exceeds the gap that it corrects, so the strength of the absorption near the edge is uncertain. In a magnet one shift for all transitions is crude, and those within an ion's own shell, which colour many such crystals, are missing. Its magnetic order, with its orbitals, has less symmetry than the given structure, and so adds to any difference between polarisations. Domains, or warmth, would average that part out.", "The order of its spins splits polarisations that the given structure makes alike, so the spread of the onsets is unsure, and the birefringence may owe something to that order.", "The remaining notes are on the crystal's structure and ground state.", "In its magnetic order, a distortion strains the crystal by up to 0.3%, which is averaged out in the structure that is given.", "Without a U, the gap in r²SCAN of a compound with moments on an open d shell can be several times too narrow."]}, "run_times": {"this_property": ["HSE06 single point with band energies (16 atoms, 32 k-points, bands at 3 k-points, spin-polarised): 39 s on 16 vCPUs (AMD EPYC).", "r²SCAN single point with independent-particle optics (16 atoms, 336 k-points, 168-point k-mesh for the optics, 188 bands, k·p interpolation between the k-points, spin-polarised): 1.7 min on 16 vCPUs (AMD EPYC).", "r²SCAN single point with independent-particle optics (16 atoms, 336 k-points, 1 k-point for the optics, 40 empty bands, spin-polarised): 54 s on 16 vCPUs (AMD EPYC).", "Together these used 51 vCPU-minutes."]}}